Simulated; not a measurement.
{"formula": "La4BiSe3", "space_group": "I4/mmm", "property": "electric field gradients and quadrupole couplings", "method": {"name": "r²SCAN+rVV10", "program": "dft", "known_error": "In our tests on 74 crystals, 83 quadrupole couplings of various elements lay typically 10% from the measured ones, and within 25% four times in five, though small ones can be far off."}, "notes": ["The gradients are for atoms at rest. Vzz is the tensor's principal value of largest size. A coupling is the size of eQVzz/h, for the isotope's tabulated quadrupole moment Q (Stone, IAEA, INDC(NDS)-0833, 2021, and for Bi arXiv:2503.19488). A site's number counts its element's sites in the structure's order. The gradients are calculated with harder PAW data than usual, which can change the gradients at elements other than Bi by about a tenth.", "Spin–orbit coupling is left out, which can move the gradients at and beside Bi. In our tests it moved some heavy elements' by next to nothing, and Bi's in Bi₂Se₃ by over half."], "caution": "The crystal's structure or ground state is in some doubt; see the notes after the results.", "structure": {"cell": {"a": 6.245, "c": 12.43}, "sites": [["La", "4c", 0, 0.5, 0], ["La", "4e", 0, 0, 0.2581], ["Bi", "2a", 0, 0, 0], ["Se", "2b", 0, 0, 0.5], ["Se", "4d", 0, 0.5, 0.25]], "relaxed_in": "r²SCAN+rVV10", "starting_structure": "a calculated one from the Alexandria database"}, "values": {"sites": {"La1": {"Vzz_1e21_V_per_m2": -7.86, "asymmetry": 0.18, "isotope": "139La", "quadrupole_coupling_size_MHz": 39.2, "highest_NQR_line_MHz": 8.36}, "La2": {"Vzz_1e21_V_per_m2": -5.02, "asymmetry": 0.0, "isotope": "139La", "quadrupole_coupling_size_MHz": 25.0, "highest_NQR_line_MHz": 5.35}, "Bi": {"Vzz_1e21_V_per_m2": 4.45, "asymmetry": 0.0, "Vzz_axis": "along c (towards a neighbouring La)", "isotope": "209Bi", "quadrupole_coupling_size_MHz": 45.4, "highest_NQR_line_MHz": 7.57}, "Se1": {"Vzz_1e21_V_per_m2": -2.18, "asymmetry": 0.0}, "Se2": {"Vzz_1e21_V_per_m2": -0.96, "asymmetry": 0.0}}}, "ground_state": {"method": "r²SCAN+rVV10", "program": "dft", "energy_above_hull_meV_per_atom": 44, "magnetic_order": "none"}, "notes_on_the_results": {"notes": ["By Löwdin's projections, Bi's p orbital along the axis of Vzz holds 1.28 electrons, and the two across it 1.26 each on average. These counts move charge from anions to cations, so they compare only between sites with like neighbours, and to about 0.03 electron. In our tests an imbalance of under 0.2 electron followed the gradient poorly.", "At La1, La2, Se1 and Se2, a coarser mesh of k-points may change the gradient by up to a quarter, or by 0.04 × 10²¹ V/m² where it is small.", "The remaining notes are on the crystal's structure and ground state.", "Another structure of this formula, one from Alexandria in space group Pmmm, lies 8 meV per atom below the crystal."]}, "run_times": {"this_property": ["r²SCAN+rVV10 single point with electric field gradients, 2 runs (8 atoms, 800 eV cutoff): 79 s (800 k-points) and 85 s (2,025 k-points) on 16 vCPUs (Intel Xeon).", "r²SCAN+rVV10 single point (8 atoms, 392 k-points): 41 s on 4 vCPUs (Intel Xeon).", "Together these used 46 vCPU-minutes."]}}